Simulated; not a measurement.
{"formula": "Sc6Ru5As", "space_group": "Immm", "property": "Bader charges", "method": {"name": "r²SCAN, with Bader's analysis of the density", "program": "our DFT code", "known_error": "In our tests on over 100 crystals, our DFT code's and VASP's mean charges of an element differed by 0.01 e in the median, and by about 0.3 e at most, in perchlorates, where our DFT code's match a calculation with all the electrons."}, "notes": ["Sites are numbered by element in the order of the structure's list, and are given only where an element's atoms differ by 0.05 e or more.", "A Bader charge is not an oxidation state: in a salt it's usually smaller, and in an alloy it also counts how the atoms share the space.", "Our own script averages the atoms' charges, and gives any maximum of the density on a bond between two like atoms of a non-metal or metalloid to those atoms.", "Electrons between the atoms, as in an electride, count as an atom's unless the density has a maximum there."], "structure": {"cell": {"a": 4.506, "b": 6.546, "c": 13.53}, "sites": [["Sc", "4g", 0, 0.2348, 0], ["Sc", "8l", 0, 0.2574, 0.3293], ["Ru", "2b", 0, 0.5, 0.5], ["Ru", "4i", 0, 0, 0.1674], ["Ru", "4j", 0.5, 0, 0.3361], ["As", "2c", 0.5, 0.5, 0]], "relaxed_in": "r²SCAN", "starting_structure": "a calculated one from the Alexandria database"}, "values": {"mean_charges_e": {"Sc": 1.5, "Ru": -1.52, "As": -1.4}, "charges_of_unlike_sites_e": {"Ru1": -1.52, "Ru2": -1.54, "Ru3": -1.49}, "mean_basin_volumes_Å3": {"Sc": 10.1, "Ru": 23.0, "As": 23.8}}, "ground_state": {"method": "r²SCAN", "program": "our DFT code", "energy_above_hull_meV_per_atom": 35, "magnetic_order": "none"}, "run_times": {"this_property": ["Our DFT code, r²SCAN single point with Bader charges (12 atoms, 480 k-points): 16 s on 16 vCPUs (AMD EPYC)."]}}